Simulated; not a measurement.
{"formula": "CsGdMgS3", "space_group": "Cmcm", "property": "Mössbauer parameters", "of": {"nucleus": "155Gd"}, "method": {"name": "r²SCAN+rVV10", "program": "dft", "known_error": "In our tests its isomer shifts missed 17 measured ones by 0.02 mm/s on average, of a range of 0.7."}, "notes": ["The parameters are for atoms at rest. Velocities are for the γ ray of 86.5 keV. The coupling is eQVzz, for the ground level's tabulated quadrupole moment Q of +1270 mb (Stone, IAEA, INDC(NDS)-0833, 2021).", "The isomer shift is against a source in SmPd₃, from the density at the nucleus by a straight line that is fitted to the measured shifts of 17 sites. Thirteen of those sites are in closely related silicides, and none is in an oxide. In our tests on three metals, Vzz was 0.4 to 1.6 times the measured one.", "Spin–orbit coupling is left out, which can move the gradients at and beside Gd. In our tests it moved some heavy elements' by next to nothing, and Bi's in Bi₂Se₃ by over half.", "The gradients are those of the magnetic state, whose order, uneven filling of the orbitals or slight distortion can give a site a gradient or an asymmetry that the structure's symmetry forbids.", "The remaining notes are on the crystal's structure and ground state.", "The gap in r²SCAN+rVV10 is typically 20 to 30% too narrow, by our tests.", "r²SCAN+rVV10 can choose the wrong magnetic order, or give one to a crystal that really has none."], "structure": {"cell": {"a": 4.123, "b": 15.237, "c": 10.847}, "sites": [["Cs", "4c", 0, 0.2632, 0.25], ["Gd", "4a", 0, 0, 0], ["Mg", "4c", 0, 0.5415, 0.25], ["S", "4c", 0, 0.9519, 0.25], ["S", "8f", 0, 0.3838, 0.5557]], "relaxed_in": "r²SCAN+rVV10", "starting_structure": "a calculated one from the Open Quantum Materials Database"}, "values": {"sites": {"Gd": {"isomer_shift_mm_per_s": 0.5, "quadrupole_coupling_mm_per_s": 4.22, "Vzz_1e21_V_per_m2": 9.6, "asymmetry": 0.58, "Vzz_axis": "at 79° to its shortest bond (to S)"}}}, "ground_state": {"method": "r²SCAN+rVV10", "program": "dft", "energy_above_hull_meV_per_atom": 42, "magnetic_order": "antiferromagnetic"}, "notes_on_the_results": {"notes": ["No hyperfine field is given, since in our tests at Eu and Gd its contact part was 3 to 8 times the whole measured field."]}, "run_times": {"this_property": ["r²SCAN+rVV10 single point with electric field gradients (24 atoms, 72 k-points, spin-polarised): 38 s on 16 vCPUs (Intel Xeon)."]}}